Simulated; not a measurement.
{"formula": "Sr3Pt7In2", "space_group": "R-3m", "property": "Bader charges", "method": {"name": "r²SCAN, with Bader's analysis of the density", "program": "our DFT code", "known_error": "In our tests on over 100 crystals, our DFT code's and VASP's mean charges of an element differed by 0.01 e in the median, and by about 0.3 e at most, in perchlorates, where our DFT code's match a calculation with all the electrons."}, "notes": ["Sites are numbered by element in the order of the structure's list, and are given only where an element's atoms differ by 0.05 e or more.", "A Bader charge is not an oxidation state: in a salt it's usually smaller, and in an alloy it also counts how the atoms share the space.", "Our own script averages the atoms' charges, and gives any maximum of the density on a bond between two like atoms of a non-metal or metalloid to those atoms.", "Electrons between the atoms, as in an electride, count as an atom's unless the density has a maximum there.", "The values leave out spin–orbit coupling."], "values": {"mean_charges_e": {"Sr": 1.4, "Pt": -0.77, "In": 0.61}, "charges_of_unlike_sites_e": {"Pt1": -0.61, "Pt2": -0.8}, "mean_basin_volumes_Å3": {"Sr": 17.7, "Pt": 22.7, "In": 16.7}}, "structure": {"cell": {"a": 5.696, "c": 26.182}, "sites": [["Sr", "3a", 0, 0, 0], ["Sr", "6c", 0, 0, 0.1405], ["Pt", "3b", 0, 0, 0.5], ["Pt", "18h", 0.1668, 0.8332, 0.2506], ["In", "6c", 0, 0, 0.3331]], "relaxed_in": "r²SCAN", "starting_structure": "a calculated one from the Alexandria database"}, "ground_state": {"method": "r²SCAN", "program": "our DFT code", "energy_above_hull_meV_per_atom": 37, "magnetic_order": "none"}, "run_times": {"this_property": ["Our DFT code, r²SCAN single point with Bader charges (12 atoms, 392 k-points): 37 s on 4 vCPUs (AMD EPYC)."]}}